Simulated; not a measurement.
{"formula": "Hf6Zn6N", "space_group": "Fd-3m", "property": "magnetic moments under pressure", "method": {"name": "r²SCAN, from cells of slightly less and more volume with the shape and atoms relaxed, at 0 K", "program": "dft", "known_error": "In our tests of r²SCAN on three strongly magnetic metals, the net moment's fall with pressure was within 12% of the measured one in two of them, but three times too small in YFe₂, and in 29 crystals whose d ln m/d ln V was 1 or more, another meta-GGA found no magnetic order in half, and typically differed by a factor of two in the rest."}, "notes": ["The values leave out spin–orbit coupling."], "caution": "Some of these results are doubtful; see the notes after them.", "structure": {"origin_choice": 2, "cell": {"a": 11.902}, "sites": [["Hf", "48f", 0.4347, 0.125, 0.125], ["Zn", "16c", 0, 0, 0], ["Zn", "32e", 0.2065, 0.2065, 0.2065], ["N", "8b", 0.375, 0.375, 0.375]], "relaxed_in": "r²SCAN", "starting_structure": "a calculated one from the Materials Project"}, "values": {"log_moment_slope_with_log_volume": null, "hydrostatic_bulk_modulus_GPa": 126}, "ground_state": {"method": "r²SCAN", "program": "dft", "energy_above_hull_meV_per_atom": 0, "magnetic_order": "ferromagnetic", "kind_of_order_is_decided_in_this_method": false}, "notes_on_the_results": {"notes": ["With 2% less and more volume (steps of 0.02 in ln V), and the shape and atoms relaxed, in the same magnetic order, the pressure changes by +2.68 and −2.37 GPa, which is a bulk modulus of 126 GPa.", "The integral of the spin density's size, which is 0.11 μB per atom, changes by −20.93% when squeezed and by +35.24% when stretched. Those make no single slope, as where the spin state changes. The squeezed side alone gives a d ln m/d ln V of 10.46 and the stretched side 17.62, and neither counts as a result.", "The remaining notes are on the crystal's structure and ground state.", "The magnetic order is undecided, since the lowest states are too close to rank with confidence. DFT often gives a metal weak moments that the real one lacks, so this one's may not be real."]}, "run_times": {"this_property": ["r²SCAN relaxation in a fixed cell, 3 runs (26 atoms, 6×6×6 k-mesh, spin-polarised): from 54 s to 64 s (both of those: 4 steps) on 16 vCPUs (AMD EPYC), summing to 3.0 min."]}}